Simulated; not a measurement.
{"material": "amorphous SiO₂/largely crystalline HfO₂ with an oxide layer of 75% B and 25% Ga", "family": "dipole layers between amorphous silica and largely crystalline hafnia", "design": {"dopant": "B", "codopant": "Ga", "share": 25}, "added_cations_1e14_per_cm2": {"B": 5.44, "Ga": 1.81}, "method": "Learned potentials made this structure. NEP89 quenched the two films, and PET-MAD relaxed them, and then, with every mass set to 25 u, melted the middle of the stack at 5000 K, held it at 3200 K for 4.5 ps, cooled it to 1400 K in 9 ps and then to 100 K, and relaxed it. r²SCAN at 500 eV (PAW, Γ point, dipole correction) then relaxed it for up to 12 steps, towards 0.12 eV/Å. Atoms tagged 0 stayed where the potentials put them, and those tagged 2 moved as one body. The undoped stacks' and crystalline oxides' values were calculated beforehand in the DFT code, with the same PAW files. A threshold shift is the vacuum step of a blank, which is the same stack with a layer of HfO₂, less this stack's.", "check_against_measurements": "This method missed its check: for six elements, differences between mean shifts were 0.32 V off, where 0.25 was allowed and predicting no change gives 0.44. That supports a large change's direction, and not its size. The other quantities are unchecked. No measured shift was compared for B. No measured shift was compared for Ga.", "limits": "There is no silicon channel, gate metal or fixed charge, and the layer was put at the interface by hand. The potentials have no explicit long-range electrostatics. PET-MAD's energies favour large dipoles more than r²SCAN's do, so it probably exaggerates differences between layers. The slab's free faces can set its gap. The melt's height is fixed by an assumed volume for each oxide, which the added thickness mostly repeats.", "note": "This is one small glass. Its step scatters from glass to glass by 0.6 to 1.2 V, depending on the layer, so only the mean of many is a prediction. A state's shares are as the DFT code divides it among the atoms, and another division would give other shares.", "zero_of_the_shifts": "The blank only adds HfO₂ to HfO₂, which should shift nothing, yet its vacuum step lies 0.26 ± 0.05 V from that of the stack with no layer, for an unknown cause. So the zero of these shifts is unsure by about that much, and those from the blank were mostly more negative than the measured ones.", "threshold_shift_of_all_cells_V": {"mean": 0.026, "standard_error": 0.08, "cells": 128, "mean_from_the_stack_with_no_layer": 0.29}, "r2SCAN": {"vacuum_step_hafnia_less_silica_eV": 0.697, "slab_gap_eV": 3.217, "highest_filled_state_shares": {"Si": 0.0, "O": 0.95, "Hf": 0.05, "B": 0.0, "Ga": 0.0}, "lowest_empty_state_shares": {"Si": 0.39, "O": 0.6, "Hf": 0.0, "B": 0.01, "Ga": 0.0}, "threshold_shift_V": -2.48, "largest_force_left_eV_per_angstrom": 0.119, "dopants": {"B": {"effective_coordination_number": 2.93, "oxygen_bond_angstrom": 1.372, "share_of_its_oxygens_on_Si": 0.35, "share_of_its_oxygens_on_Hf": 0.53}, "Ga": {"effective_coordination_number": 3.83, "oxygen_bond_angstrom": 1.837, "share_of_its_oxygens_on_Si": 0.25, "share_of_its_oxygens_on_Hf": 0.75}}, "Si_O_Si_bridges": 41, "oxygens_on_one_Si": 13, "O_O_bonds": 0}, "structure_from_the_learned_potentials": {"cell_angstrom": [10.5, 10.5, 29.0], "elements": "Si Si Si O O Si O Si O O O O O Si O Si O Si O O O Si O O Si O O O O O Si Si Si O Si Si O Si O O O O Si O Si O O O O O Si Si O O O Si Si O O O Si O O Si O O O O O O O O O O Hf O Hf Hf Hf O O Hf O O O O O O Hf Hf O Hf Hf O O Hf Hf O O Hf Hf Hf O O O Hf O Hf O Hf Hf O O O O O Hf O O Hf O O O O O O O O O O Hf O O O O O Hf O O Hf O O O Hf B B O Ga B O O O B B B O O O O Ga O O O O", "tags": "01111111100001010101110111110010001100111110011111000000000100001001011121112222112112211221212212122121211122121112112211112121121122212122222111111111111111111111", "positions_angstrom": [[6.223, 4.49, 6.719], [6.302, 4.493, 9.823], [8.502, 2.59, 10.813], [4.24, 3.312, 13.06], [8.929, 6.89, 13.611], [1.465, 5.678, 10.954], [0.817, 5.065, 9.603], [10.113, 7.188, 12.617], [0.474, 5.853, 12.244], [4.187, 0.811, 6.069], [7.568, 8.087, 6.17], [6.368, 3.982, 8.247], [7.666, 4.291, 5.971], [3.197, 3.072, 14.29], [9.73, 7.758, 7.652], [5.578, 10.391, 11.769], [4.166, 2.169, 8.263], [0.339, 9.949, 12.892], [9.373, 4.705, 7.906], [0.672, 0.561, 13.998], [4.724, 9.788, 12.951], [6.754, 4.738, 16.659], [4.89, 8.663, 6.524], [5.305, 4.368, 16.069], [8.294, 0.878, 12.998], [6.525, 6.085, 10.202], [4.757, 5.828, 12.425], [9.281, 10.181, 12.466], [3.679, 10.112, 8.362], [10.27, 10.38, 7.379], [7.344, 10.403, 9.503], [9.988, 9.17, 8.393], [6.169, 7.696, 6.979], [6.127, 0.39, 8.544], [5.996, 7.616, 10.141], [4.155, 4.433, 11.882], [9.416, 6.224, 5.622], [9.2, 7.764, 6.117], [9.85, 3.062, 10.134], [2.627, 4.688, 11.43], [2.488, 2.885, 17.325], [10.068, 7.937, 11.128], [1.036, 8.517, 10.56], [8.571, 9.499, 9.07], [10.389, 3.931, 8.918], [6.531, 9.324, 10.669], [7.955, 1.242, 10.098], [7.462, 3.779, 10.65], [1.974, 7.191, 10.548], [1.296, 9.801, 11.553], [9.216, 4.729, 6.275], [3.746, 9.859, 6.742], [6.428, 7.874, 8.603], [5.076, 3.48, 6.114], [2.205, 9.547, 6.202], [0.645, 10.102, 6.046], [0.906, 2.618, 6.376], [0.977, 9.071, 9.013], [0.717, 1.18, 5.574], [4.922, 4.004, 10.512], [3.995, 2.358, 6.643], [5.842, 6.102, 6.681], [2.51, 2.918, 6.25], [4.596, 0.791, 9.025], [4.673, 0.694, 10.658], [0.59, 2.769, 7.996], [10.373, 3.712, 5.7], [3.188, 7.511, 12.982], [10.183, 8.895, 5.351], [2.828, 4.464, 15.064], [3.567, 1.91, 15.402], [1.839, 2.538, 13.576], [9.792, 4.647, 21.827], [2.152, 8.76, 18.998], [9.788, 1.931, 19.525], [10.181, 4.215, 17.639], [1.044, 0.512, 22.12], [6.292, 8.421, 23.217], [2.788, 3.174, 23.219], [6.292, 9.895, 21.828], [7.346, 0.421, 16.854], [6.227, 6.953, 19.405], [6.292, 1.922, 21.634], [7.396, 6.056, 16.007], [4.275, 3.286, 19.711], [4.54, 1.878, 23.592], [1.042, 1.883, 23.592], [7.228, 8.64, 18.881], [6.228, 3.509, 19.703], [9.792, 3.176, 23.22], [2.794, 9.897, 21.834], [9.691, 5.252, 19.276], [6.289, 3.173, 23.219], [1.208, 0.337, 19.889], [1.042, 7.131, 23.593], [9.795, 8.425, 23.221], [2.802, 6.781, 19.415], [2.792, 1.925, 21.634], [4.436, 7.751, 18.454], [4.542, 0.511, 22.119], [4.54, 5.759, 22.113], [9.175, 6.85, 15.708], [6.295, 7.171, 21.63], [4.554, 5.928, 20.08], [8.038, 1.878, 23.591], [2.197, 7.64, 14.831], [8.507, 3.498, 19.632], [3.437, 9.112, 17.189], [8.043, 7.128, 23.586], [1.041, 5.764, 22.117], [6.359, 0.2, 19.005], [1.038, 4.325, 23.646], [9.853, 1.237, 17.715], [4.581, 0.475, 19.955], [1.679, 8.741, 16.311], [4.541, 4.319, 23.64], [1.217, 4.382, 16.534], [1.015, 5.91, 19.958], [9.798, 1.927, 21.636], [2.793, 8.423, 23.219], [8.093, 0.636, 20.009], [9.376, 6.668, 17.887], [3.086, 0.707, 17.513], [8.948, 8.655, 16.254], [8.04, 4.32, 23.642], [7.93, 6.009, 20.064], [9.794, 9.897, 21.833], [8.391, 1.014, 14.542], [2.567, 5.536, 17.698], [6.291, 4.644, 21.827], [2.81, 1.991, 19.436], [3.807, 7.147, 15.879], [4.544, 7.126, 23.586], [2.791, 7.174, 21.632], [9.803, 7.177, 21.633], [8.826, 2.271, 12.342], [8.041, 5.759, 22.115], [1.051, 2.9, 19.692], [2.789, 4.647, 21.831], [8.042, 0.509, 22.119], [4.544, 9.568, 23.644], [8.041, 9.569, 23.645], [1.044, 9.573, 23.649], [8.762, 1.85, 16.259], [6.253, 10.355, 16.277], [1.02, 9.564, 19.297], [10.274, 9.173, 19.082], [8.957, 8.508, 18.092], [0.868, 1.908, 14.313], [6.388, 5.105, 18.272], [7.749, 3.501, 16.451], [4.672, 7.758, 11.042], [3.057, 1.808, 16.69], [4.775, 9.832, 14.366], [4.155, 7.059, 12.211], [0.499, 8.387, 13.504], [0.715, 6.158, 15.475], [5.965, 10.234, 14.934], [6.79, 0.715, 12.393], [3.926, 5.427, 16.375], [0.238, 2.576, 15.334], [3.678, 9.479, 15.041], [5.367, 9.912, 17.226], [6.322, 2.091, 18.478]]}, "structure_after_r2SCAN": {"cell_angstrom": [10.5, 10.5, 29.0], "elements": "Si Si Si O O Si O Si O O O O O Si O Si O Si O O O Si O O Si O O O O O Si Si Si O Si Si O Si O O O O Si O Si O O O O O Si Si O O O Si Si O O O Si O O Si O O O O O O O O O O Hf O Hf Hf Hf O O Hf O O O O O O Hf Hf O Hf Hf O O Hf Hf O O Hf Hf Hf O O O Hf O Hf O Hf Hf O O O O O Hf O O Hf O O O O O O O O O O Hf O O O O O Hf O O Hf O O O Hf B B O Ga B O O O B B B O O O O Ga O O O O", "tags": "01111111100001010101110111110010001100111110011111000000000100001001011121112222112112211221212212122121211122121112112211112121121122212122222111111111111111111111", "positions_angstrom": [[6.223, 4.49, 6.719], [6.349, 4.486, 9.824], [8.522, 2.574, 10.823], [4.317, 3.161, 12.938], [8.917, 6.694, 13.483], [1.535, 5.618, 10.898], [0.882, 5.028, 9.539], [10.109, 7.061, 12.531], [0.532, 5.767, 12.169], [4.187, 0.811, 6.069], [7.568, 8.087, 6.17], [6.368, 3.982, 8.247], [7.666, 4.291, 5.971], [3.277, 2.865, 14.162], [9.73, 7.758, 7.652], [5.578, 10.363, 11.746], [4.166, 2.169, 8.263], [0.352, 9.813, 12.807], [9.373, 4.705, 7.906], [0.711, 0.386, 13.922], [4.706, 9.716, 12.877], [6.752, 4.452, 16.465], [4.89, 8.663, 6.524], [5.306, 4.164, 15.82], [8.345, 0.757, 12.912], [6.606, 6.072, 10.176], [4.817, 5.737, 12.413], [9.332, 10.109, 12.273], [3.679, 10.112, 8.362], [10.27, 10.38, 7.379], [7.348, 10.407, 9.502], [9.988, 9.17, 8.393], [6.169, 7.696, 6.979], [6.127, 0.39, 8.544], [6.036, 7.588, 10.14], [4.208, 4.354, 11.847], [9.416, 6.224, 5.622], [9.2, 7.764, 6.117], [9.861, 3.083, 10.147], [2.688, 4.626, 11.378], [2.501, 2.612, 17.142], [10.1, 7.818, 11.038], [1.073, 8.423, 10.514], [8.571, 9.499, 9.07], [10.389, 3.931, 8.918], [6.529, 9.305, 10.641], [7.977, 1.259, 10.046], [7.483, 3.764, 10.675], [2.031, 7.121, 10.449], [1.363, 9.672, 11.521], [9.216, 4.729, 6.275], [3.746, 9.859, 6.742], [6.428, 7.874, 8.603], [5.076, 3.48, 6.114], [2.205, 9.547, 6.202], [0.645, 10.102, 6.046], [0.906, 2.618, 6.376], [0.977, 9.071, 9.013], [0.717, 1.18, 5.574], [4.956, 3.986, 10.451], [3.995, 2.358, 6.643], [5.842, 6.102, 6.681], [2.51, 2.918, 6.25], [4.596, 0.791, 9.025], [4.682, 0.691, 10.648], [0.59, 2.769, 7.996], [10.373, 3.712, 5.7], [3.171, 7.373, 12.906], [10.183, 8.895, 5.351], [2.842, 4.259, 14.888], [3.675, 1.703, 15.256], [1.935, 2.304, 13.434], [9.845, 4.239, 21.661], [2.202, 8.417, 18.85], [9.85, 1.523, 19.379], [10.156, 3.97, 17.378], [1.096, 0.104, 21.954], [6.345, 8.013, 23.051], [2.841, 2.766, 23.053], [6.345, 9.486, 21.662], [7.431, 0.142, 16.731], [6.272, 6.591, 19.261], [6.344, 1.514, 21.468], [7.423, 5.776, 15.86], [4.326, 2.916, 19.562], [4.593, 1.47, 23.426], [1.094, 1.474, 23.426], [7.27, 8.283, 18.746], [6.275, 3.19, 19.54], [9.844, 2.768, 23.053], [2.846, 9.489, 21.668], [9.738, 4.879, 19.114], [6.341, 2.765, 23.053], [1.284, -0.004, 19.725], [1.094, 6.722, 23.427], [9.848, 8.017, 23.055], [2.854, 6.434, 19.288], [2.845, 1.517, 21.468], [4.493, 7.426, 18.337], [4.594, 0.103, 21.953], [4.592, 5.351, 21.946], [9.195, 6.576, 15.602], [6.348, 6.763, 21.464], [4.609, 5.541, 19.906], [8.09, 1.47, 23.424], [2.15, 7.45, 14.765], [8.592, 3.103, 19.409], [3.522, 8.838, 17.092], [8.095, 6.72, 23.42], [1.094, 5.356, 21.95], [6.411, -0.145, 18.883], [1.09, 3.917, 23.48], [9.966, 0.939, 17.527], [4.617, 0.079, 19.782], [1.714, 8.589, 16.21], [4.593, 3.911, 23.474], [1.253, 4.116, 16.373], [1.075, 5.534, 19.784], [9.85, 1.519, 21.47], [2.845, 8.015, 23.053], [8.163, 0.247, 19.84], [9.408, 6.369, 17.765], [3.204, 0.465, 17.359], [8.977, 8.371, 16.135], [8.093, 3.912, 23.476], [7.948, 5.574, 19.888], [9.847, 9.489, 21.666], [8.498, 0.724, 14.45], [2.608, 5.25, 17.538], [6.344, 4.236, 21.661], [2.84, 1.662, 19.286], [3.779, 6.947, 15.776], [4.596, 6.718, 23.42], [2.843, 6.766, 21.466], [9.855, 6.768, 21.467], [8.845, 2.198, 12.336], [8.093, 5.351, 21.949], [1.072, 2.579, 19.5], [2.841, 4.239, 21.665], [8.094, 0.101, 21.953], [4.596, 9.16, 23.478], [8.093, 9.161, 23.479], [1.097, 9.165, 23.483], [8.827, 1.604, 16.152], [6.344, 10.075, 16.154], [1.082, 9.23, 19.128], [10.327, 8.871, 18.93], [8.995, 8.2, 17.979], [0.938, 1.73, 14.185], [6.394, 4.756, 18.073], [7.709, 3.197, 16.226], [4.713, 7.674, 11.037], [3.139, 1.564, 16.536], [4.808, 9.663, 14.294], [4.183, 6.954, 12.187], [0.46, 8.256, 13.42], [0.736, 5.951, 15.345], [6.038, 10.004, 14.811], [6.82, 0.657, 12.337], [3.945, 5.215, 16.217], [0.289, 2.418, 15.168], [3.734, 9.288, 14.969], [5.468, 9.573, 17.084], [6.376, 1.744, 18.359]]}, "run_times": ["melt and quench of 2 cells with the learned potential PET-MAD, 64 runs (164 atoms): 2,203 to 5,410 s each on 4 vCPUs (AMD EPYC, Intel Xeon).", "r²SCAN relaxation, 128 runs (164 atoms): 99 to 746 s each on 16 vCPUs (AMD EPYC, Intel Xeon).", "HSE06 single point, 4 runs (164 atoms): 382 to 985 s each on 16 vCPUs (AMD EPYC, Intel Xeon)."]}